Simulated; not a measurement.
{"subject": "a clean grain boundary", "material": "Al (fcc)", "boundary": "Σ33 (714)[11-2] symmetric tilt boundary", "method": "Plane-wave PAW DFT in our DFT code, at 0 K, without vibrations or spin–orbit coupling. The cell is a periodic bicrystal of 108 atoms, with two equivalent boundaries about 14 Å apart. r²SCAN relaxed its atoms (to 0.01 eV/Å, from a shaken start in place of the program's test for saddles) and its third vector, with the other two held at r²SCAN's bulk lattice. The boundary's energy is the bicrystal's excess over the perfect crystal, on the same k-points in the plane. The work of separation is the energy to part one boundary into two faces in the same repeat, so it has no plastic work and no larger reconstruction. The faces are as the cut leaves them, and may keep part of the boundary. r²SCAN relaxed the faces on a coarser mesh, and their energy is on the bicrystal's. The values in PBEsol and RPBE are single points on r²SCAN's structures, scaled evenly to each method's own bulk volume. The bicrystal's mesh has 234 k-points, a Gaussian smearing of 0.15 eV is extrapolated to none, and the smooth cutoff's middle is 450 eV in r²SCAN, 450 eV in PBEsol and 450 eV in RPBE. The search for lower electronic states was on for these energies.", "search": "Potentials only proposed the structures. 682 trials, many with annealing, varied the grains' slide and the boundary's number of atoms, in repeats of up to 2 coincidence cells. Most ran on the learned potential NEP89, and the learned potential PET-MAD ranked the best. The first two searches, which were independent, ended on the same energy. r²SCAN relaxed 5 candidates, and this is the lowest that ended soundly, or the simplest within 0.003 J/m² plus 0.7% of it. The cut is the weakest that the potential found among 92 flat and wavy ones, with the two weakest compared in r²SCAN.", "lab_check": "This sort missed its lab check, of clean boundaries in metals. The median of three of our higher-energy boundaries stood for a polycrystal. The energies were measured hot, and ours are at 0 K. Works of separation are unchecked.", "our_tests": "These are of samples from all our crystals. Of 62 boundaries searched again, about three times as long and from other seeds, 4 fell by 3 to 5% in energy and no other by over 1%. In 30, grains 1.7 times as thick changed the energy by 1.3% on average (at most 6.5%), and the excess volume by 0.03 Å (10% of its mean). Relaxing 13 again, with no symmetry and the program's own tolerances and test for saddles, left 12 within 0.5%, while one grain of the other transformed. On six, VASP's r²SCAN was within 3% of our DFT code's in the work of separation, and in the energy within 4%, or 0.003 J/m² for a twin of 0.02.", "geometry": {"relation": "The upper grain is the lower one turned by 180° about the boundary's normal.", "disorientation_deg": 33.6, "lower_grain's_directions": {"x": "[11-2]", "y": "[-131]"}, "r²SCAN_lattice_constants_A": [3.995, 3.995, 3.995], "in_series": ["symmetric tilt about [11-2], at 117.0° (the tilt angle, which is 0° on (1-10))"]}, "boundary_energy_J_m2": {"r²SCAN": 0.672, "PBEsol": 0.565, "RPBE": 0.501}, "work_of_separation_J_m2": {"r²SCAN": 1.62, "PBEsol": 1.8, "RPBE": 1.35}, "agreement": "The methods agree on the sign of the boundary's energy, and span 25% of r²SCAN's value. The methods agree on the sign of the work of separation, and span 28% of r²SCAN's value.", "r²SCAN_plain_faces": {"about": "r²SCAN relaxed the perfect crystal's slab, 14 Å thick or more and in its smallest repeat, at the flat cut on this plane that the potential found weakest. Where the grains' planes differ, it's the mean of their two slabs. The work to those faces is the work of that cleaving less the boundary's energy.", "work_of_cleaving_the_perfect_crystal_J_m2": 2.29, "work_of_separation_to_those_faces_J_m2": 1.62}, "r²SCAN_form": {"about": "A bond joins atoms within 3.41 Å. An atom is disturbed if its nearest shells, of twelve or more atoms, lie, as a root mean square, over a tenth of the shortest bond from their places in either grain. A hole's radius is the distance from its middle to the nearest nucleus. Counts are for one boundary.", "excess_volume_A3_per_A2": 0.42, "repeat_in_coincidence_cells": 1, "repeat's_area_A2": 64.8, "the_boundary's_plane_is": "a mirror", "disturbed_atoms_per_nm2": 26.2, "net_bonds_missing_per_nm2": 12.3, "bonds_cut_in_separation_per_nm2": 44.7, "shortest_distances_A": {"bicrystal": {"Al–Al": 2.51}, "bulk": {"Al–Al": 2.82}}, "roomiest_hole's_radius_A": {"bicrystal": 2.4, "bulk": 2.0}}, "r²SCAN_sites": {"about": "The 12 most disturbed of the boundary's unlike sites, and then the bulk's.", "columns": ["element", "height_over_the_boundary_A", "in_each_repeat", "bonds", "shortest_bond_A", "mean_bond_A", "voronoi_volume_A3"], "rows": [["Al", 0.0, 1, 12, 2.9, 2.95, 18.7], ["Al", 0.0, 1, 10, 2.72, 2.79, 16.8], ["Al", 0.0, 1, 10, 2.64, 2.75, 15.9], ["Al", 0.0, 1, 12, 2.8, 3.06, 20.0], ["Al", 0.0, 1, 14, 2.77, 3.04, 18.6], ["Al", 1.26, 2, 10, 2.51, 2.76, 16.2], ["Al", 1.35, 2, 11, 2.7, 2.84, 17.0], ["Al", 1.31, 2, 11, 2.63, 2.8, 16.1], ["Al", 2.07, 2, 11, 2.73, 2.85, 17.4], ["Al", 1.8, 2, 11, 2.74, 2.88, 17.7], ["Al", 1.65, 2, 12, 2.71, 2.9, 17.2], ["Al", 2.54, 2, 12, 2.64, 2.84, 15.9], ["Al", "bulk", null, 12, 2.82, 2.82, 15.9]]}, "r²SCAN_other_forms": [{"repeat_in_coincidence_cells": 2, "boundary_energy_J_m2": 0.665, "excess_volume_A3_per_A2": 0.44}, {"repeat_in_coincidence_cells": 2, "boundary_energy_J_m2": 0.67, "excess_volume_A3_per_A2": 0.43}], "r²SCAN_structure": {"about": "The relaxed bicrystal, in Cartesian Å. One boundary lies at z = 13.70, and the other at about 0.", "cell": [[4.892, 0.0, 0.0], [0.0, 13.249, 0.0], [0.0, 0.0, 27.393]], "atoms": ["Al 0.70 7.25 0.00", "Al 4.05 0.98 0.00", "Al 3.20 5.87 0.00", "Al 2.54 10.78 0.00", "Al 1.56 2.42 0.00", "Al 0.05 9.67 1.26", "Al 0.79 4.82 1.31", "Al 1.63 13.20 1.35", "Al 2.53 8.40 1.65", "Al 3.28 3.58 1.80", "Al 4.09 12.12 2.07", "Al 4.88 7.21 2.54", "Al 0.76 2.35 2.60", "Al 1.71 10.87 2.92", "Al 2.47 6.01 3.12", "Al 3.24 1.21 3.31", "Al 4.08 9.66 3.77", "Al 4.87 4.79 3.92", "Al 0.81 13.25 4.11", "Al 1.65 8.44 4.39", "Al 2.43 3.59 4.56", "Al 3.28 12.07 4.87", "Al 4.07 7.23 5.18", "Al 4.87 2.39 5.35", "Al 0.84 10.86 5.64", "Al 1.64 6.01 5.83", "Al 2.44 1.19 6.08", "Al 3.27 9.66 6.42", "Al 4.06 4.80 6.60", "Al 0.00 0.00 6.85", "Al 0.83 8.45 7.10", "Al 1.62 3.59 7.28", "Al 2.45 12.05 7.62", "Al 3.25 7.24 7.86", "Al 4.05 2.39 8.06", "Al 0.02 10.86 8.35", "Al 0.82 6.02 8.51", "Al 1.61 1.18 8.82", "Al 2.46 9.66 9.13", "Al 3.24 4.81 9.30", "Al 4.08 0.00 9.59", "Al 0.02 8.46 9.77", "Al 0.81 3.59 9.93", "Al 1.65 12.04 10.39", "Al 2.42 7.24 10.58", "Al 3.18 2.38 10.78", "Al 4.13 10.90 11.09", "Al 0.02 6.04 11.15", "Al 0.81 1.13 11.62", "Al 1.61 9.67 11.90", "Al 2.36 4.85 12.05", "Al 3.26 0.05 12.34", "Al 4.10 8.43 12.38", "Al 4.84 3.58 12.44", "Al 0.84 12.27 13.70", "Al 1.69 7.38 13.70", "Al 2.35 2.46 13.70", "Al 3.33 10.83 13.70", "Al 4.19 6.00 13.70", "Al 4.84 3.58 14.95", "Al 4.10 8.43 15.01", "Al 3.26 0.05 15.05", "Al 2.36 4.85 15.34", "Al 1.61 9.67 15.49", "Al 0.81 1.13 15.77", "Al 0.02 6.04 16.24", "Al 4.13 10.90 16.30", "Al 3.18 2.38 16.62", "Al 2.42 7.24 16.81", "Al 1.65 12.04 17.00", "Al 0.81 3.59 17.46", "Al 0.02 8.46 17.62", "Al 4.08 0.00 17.81", "Al 3.24 4.81 18.09", "Al 2.46 9.66 18.26", "Al 1.61 1.18 18.57", "Al 0.82 6.02 18.88", "Al 0.02 10.86 19.04", "Al 4.05 2.39 19.33", "Al 3.25 7.24 19.53", "Al 2.45 12.05 19.77", "Al 1.62 3.59 20.11", "Al 0.83 8.45 20.30", "Al 0.00 0.00 20.54", "Al 4.06 4.80 20.79", "Al 3.27 9.66 20.98", "Al 2.44 1.19 21.32", "Al 1.64 6.01 21.56", "Al 0.84 10.86 21.76", "Al 4.87 2.39 22.05", "Al 4.07 7.23 22.21", "Al 3.28 12.07 22.52", "Al 2.43 3.59 22.83", "Al 1.65 8.44 23.00", "Al 0.81 13.25 23.28", "Al 4.87 4.79 23.47", "Al 4.08 9.66 23.63", "Al 3.24 1.21 24.09", "Al 2.47 6.01 24.28", "Al 1.71 10.87 24.47", "Al 0.76 2.35 24.79", "Al 4.88 7.21 24.85", "Al 4.09 12.12 25.32", "Al 3.28 3.58 25.60", "Al 2.53 8.40 25.75", "Al 1.63 13.20 26.04", "Al 0.79 4.82 26.08", "Al 0.05 9.67 26.14"]}, "run_times": ["search for the boundary's low forms, on the learned potential NEP89 (in LAMMPS) and the learned potential PET-MAD, 2 runs: 402 to 475 s each on 16 vCPUs (AMD EPYC).", "r²SCAN relaxation of the bulk, in our DFT code (1 atoms): 8 s on 16 vCPUs (AMD EPYC).", "r²SCAN relaxation of one form of the boundary, with single points of it and of the perfect crystal, in our DFT code, 3 runs (108 to 110 atoms): 641 to 809 s each on 16 vCPUs (AMD EPYC 9755, Intel Xeon 6975P-C).", "r²SCAN relaxation of one form of the boundary, with single points of it and of the perfect crystal, in our DFT code, 2 runs (222 atoms): 268 to 413 s each on 32 vCPUs (AMD EPYC 9755, Intel Xeon).", "r²SCAN single points of the bicrystal and the perfect crystal, in our DFT code, 3 runs (108 to 222 atoms): 276 to 483 s each on 32 vCPUs (AMD EPYC, Intel Xeon).", "search for the weakest cut, on the learned potential PET-MAD (108 atoms): 129 s on 16 vCPUs (AMD EPYC).", "r²SCAN relaxation and single point of the cleaved cell, in our DFT code, 2 runs (108 atoms): 298 to 421 s each on 32 vCPUs (AMD EPYC, Intel Xeon).", "PBEsol relaxation of the bulk, in our DFT code (1 atoms): 8 s on 16 vCPUs (AMD EPYC).", "PBEsol single points of the bicrystal and the perfect crystal, in our DFT code (108 atoms): 1,108 s on 16 vCPUs (Intel Xeon).", "PBEsol single point of the cleaved cell, in our DFT code (108 atoms): 221 s on 32 vCPUs (AMD EPYC).", "RPBE relaxation of the bulk, in our DFT code (1 atoms): 9 s on 16 vCPUs (AMD EPYC).", "RPBE single points of the bicrystal and the perfect crystal, in our DFT code, in which at least one calculation stopped for want of memory (108 atoms): 372 s on 16 vCPUs (AMD EPYC).", "RPBE single points of the bicrystal and the perfect crystal, in our DFT code (108 atoms): 383 s on 32 vCPUs (AMD EPYC 9755).", "RPBE single point of the cleaved cell, in our DFT code (108 atoms): 834 s on 32 vCPUs (Intel Xeon).", "search for the perfect crystal's weakest flat cut, on the learned potential PET-MAD (57 atoms): 23 s on 8 vCPUs (AMD EPYC).", "r²SCAN relaxation and single point of the cleaved cell, in our DFT code (57 atoms): 155 s on 16 vCPUs (Intel Xeon)."]}